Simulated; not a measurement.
{"fragment": "CH4", "formula": "CH4", "face": "tetragonal MoSi₂(110)", "about": "Part of a network of reactions for the thermal atomic layer deposition of MoSi2 on itself. The slab was cut from the crystal at rev-vdW-DF2's lattice (a = 3.215, c = 7.867 Å), and is 6.8 Å thick, with its lowest 50% of atoms held and Mo and Si outermost. In rev-vdW-DF2 its surface energy is 8% above that of the lowest face that was tried, (112), at chemical potentials midway between those of the film's equilibria with its two neighbouring solids. In rev-vdW-DF2's tests of this slab with Cl, CO and an adatom, a finer k-mesh than the energies' moved an energy of adsorption by up to 0.005 eV (0.2%), a wider cell (where the site was the same) by 0.007 eV (0.3%), and more held layers by 0.04 eV (2.1%), where the percentages are of those energies' mean size. The film is taken to be this form of the crystal, though it may grow in another, or be amorphous.", "method": "Plane-wave PAW DFT. rev-vdW-DF2 made the structures and vibrations, from starts that learned potentials proposed, and r²SCAN+rVV10, optB88-vdW and RPBE are single points on those structures. optB88-vdW is close kin to rev-vdW-DF2, so their agreement shows little, and RPBE has no dispersion, so it binds large fragments too weakly. A star marks what is adsorbed. Each fragment is alone in its cell on a clean face, where a film that grows is crowded and rough. Energies are electronic, with no zero-point energy unless they say so. The slab is Mo28Si56, with its lowest 42 atoms held, in a cell of 1.25 nm² by 22.5 Å, with a dipole correction. Its k-mesh is 2×2 shifted for structures and 3×3 for energies, which are extrapolated from a Gaussian smearing of 0.2 eV. Each energy had a search for lower electronic states. rev-vdW-DF2's also tested for a magnet, and the other methods have spin only where it found one. Free molecules and solids were relaxed in rev-vdW-DF2 too, in cells and meshes of their own, and each method has one cutoff for them and the slab. Atoms count as bonded within 1.22 times the sum of their covalent radii plus 0.1 Å, and hollows of different stacking aren't told apart. Wavenumbers are with the slab held still, so by the reduced mass the stretch of a bond to one of its atoms is too low, by up to about half where that atom is much the lighter.", "search": "The learned potential PET-MAD relaxed 32 starts, which were made by docking it at random sites. It then tried 16 changes to the lowest. Another learned potential relaxed 96 more starts. DFT relaxed 4 of the proposed structures.", "known_errors": ["Against 9 binding energies of H, O and small molecules on Ru, Rh and Ir, derived from measurements, the mean absolute error was 0.33 eV (29% of the mean size) in rev-vdW-DF2, 0.49 (43%) in r²SCAN+rVV10, 0.33 (29%) in optB88-vdW and 0.29 (25%) in RPBE. In rev-vdW-DF2, all of them were too strong. RPBE's error is mostly that of NH₃ and two alkanes, which it binds too weakly or not at all. In rev-vdW-DF2, 7 differences between them of over 0.2 eV (0.61 on average) were 25% off, and 100% had the right sign. So rev-vdW-DF2 missed our pass mark (0.2 eV and 25%, with differences under 50% off and 85% right in sign). Trends between faces are barely tested. No measured case had a halogen, a precursor or a large ligand, or was on Mo or a compound.", "A random 75 early fragments were searched again, about three times as hard and from another seed. In rev-vdW-DF2 that found a state over 0.1 eV lower (3% of a mean formation energy) in 6 of them, by at most 0.8 eV. The larger ones among them had had about 50 to 65 starts on PET-MAD, where later ones have 112."], "adsorption_energy_eV": {"reaction": "CH4(g) → CH4*", "rev-vdW-DF2": -0.24, "r²SCAN+rVV10": -0.28, "optB88-vdW": -0.25, "RPBE": 0.14, "range": "0.42 eV, 185% of their mean size (0.04 eV without RPBE)", "signs": "differ, but only by RPBE's"}, "desorption": {"about": "Whole, by detailed balance with an ideal gas, assuming that every collision sticks with no barrier, on 15 sites a nm². It may react sooner. The adsorbate's atoms vibrate harmonically on a rigid slab, with imaginary modes and those under 50 cm⁻¹ raised to that, which understates the entropy of what is loosely bound.", "°C": [200, 300, 400], "rev-vdW-DF2_zero_point_change_on_adsorbing_eV": 0.02, "free_energy_of_adsorption_at_10_Pa_eV": {"rev-vdW-DF2": [0.67, 0.85, 1.02], "r²SCAN+rVV10": [0.62, 0.8, 0.98], "optB88-vdW": [0.65, 0.83, 1.01]}, "log10_rate_constant_per_s": {"rev-vdW-DF2": [11.4, 11.7, 11.9], "r²SCAN+rVV10": [11.0, 11.3, 11.5], "optB88-vdW": [11.3, 11.6, 11.8], "range": [0.4, 0.4, 0.4]}, "unbound_at_this_structure_or_too_weakly_bound_for_a_rate_in": ["RPBE"]}, "in_rev-vdW-DF2": {"bonded": "no bond to the slab", "bonds_to_the_slab_Å": "none, and the nearest contact is 2.22 Å", "own_bonds_Å": {"C1–H2": 1.09, "C1–H3": 1.1, "C1–H4": 1.12, "C1–H5": 1.1}, "bader_charge_e": -0.02, "bader_charges_e": {"C1": -0.03, "H2": 0.01, "H3": 0.03, "H4": -0.06, "H5": 0.03}, "work_function_eV": {"clean": 4.45, "with_it": 4.21}, "largest_move_of_a_slab_atom_Å": 0.03, "wavenumbers_cm-1": "58 71 80 116 168 290 1196 1264 1321 1468 1488 2743 2980 3066 3068", "structure_Å": "C1 0.00 0.00 2.94; H2 1.01 -0.28 2.64; H3 0.03 0.94 3.50; H4 -0.68 0.17 2.07; H5 -0.45 -0.81 3.53"}, "run_times": ["a search for a fragment's poses with the learned potential PET-MAD (89 atoms): 116 s on 16 vCPUs (AMD EPYC).", "relaxations with a learned potential, and not DFT (89 atoms): 15 s on one shared H100.", "rev-vdW-DF2 relaxation of a slab, 5 runs (84 to 89 atoms): 23 to 532 s each on 16 vCPUs (AMD EPYC, Intel Xeon).", "rev-vdW-DF2 single point on a slab, with a search for lower electronic states, 3 runs (84 to 89 atoms): 35 to 324 s each on 16 vCPUs (AMD EPYC, Intel Xeon).", "r²SCAN+rVV10 single point on a slab, with a search for lower electronic states, 2 runs (84 to 89 atoms): 251 to 369 s each on 16 vCPUs (Intel Xeon).", "optB88-vdW single point on a slab, with a search for lower electronic states, 2 runs (84 to 89 atoms): 39 to 63 s each on 16 vCPUs (AMD EPYC, Intel Xeon).", "RPBE single point on a slab, with a search for lower electronic states, 2 runs (84 to 89 atoms): 28 to 101 s each on 16 vCPUs (AMD EPYC, Intel Xeon).", "rev-vdW-DF2 force constants of an adsorbate by finite differences in the DFT code (89 atoms): 316 s on 16 vCPUs (AMD EPYC)."]}